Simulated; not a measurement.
{"formula": "CsTi3F9", "space_group": "C2/m", "property": "magnetic ground state among collinear orders", "method": {"name": "r²SCAN+U (U = 1.4 eV on Ti)", "program": "dft", "known_error": "On oxides and halides with a U in our tests, it told rightly whether a magnet has a net moment or is an antiferromagnet in 158 of 184, missed measured ordered moments by 0.3 μB on average, and gave an order to 10 of 11 that really have none. Its competing phases and elements may have used any of our builds. Put on one zero, their energies agreed within 0.13 meV per atom in nine of ten, but about one magnetic run in fifty ended in another state."}, "notes": ["The moments are spins alone, and a site's is that within a sphere whose radius is about 0.4 of its atom's shortest bond.", "A label such as Ti1 counts that element's sites, in the structure's order.", "The polarisation is averaged over about 0.1 eV.", "A U can give moments to a compound with one d electron that really has none, as it does the metal SrVO₃, and VO₂, whose ions really pair.", "With a U, an order of the d orbitals can distort a crystal far more than it really does."], "caution": "Some of these results are doubtful; see the notes after them.", "values": {"magnetic_order": "ferromagnetic", "kind_of_order_is_decided_in_this_method": false, "net_moment_μB_per_formula_unit": 4.0, "magnetisation_T": 0.23, "site_moments_μB": {"Ti1": 0.99, "Ti2": 0.93}, "spin_polarisation_at_fermi_level_percent": 100, "whole_band_gap_of_the_insulating_spin_eV": 7.56, "list_of_orders": [{"order": "parallel spins", "energy_meV_per_magnetic_atom": 0}, {"order": "spins opposed in half of the Ti1–Ti2 pairs at 3.85 Å, none of the Ti2–Ti2 pairs at 3.86 Å and all at 6.66 Å", "energy_meV_per_magnetic_atom": 3.5}, {"order": "spins opposed in all of the Ti1–Ti2 pairs at 3.85 Å, none of the Ti2–Ti2 pairs at 3.86 Å and none at 6.66 Å", "energy_meV_per_magnetic_atom": 6.9}]}, "structure": {"cell": {"a": 7.711, "b": 13.311, "c": 3.964, "beta": 90.96}, "sites": [["Cs", "2a", 0, 0, 0], ["Ti", "2d", 0, 0.5, 0.5], ["Ti", "4f", 0.25, 0.25, 0.5], ["F", "2b", 0, 0.5, 0], ["F", "4e", 0.25, 0.25, 0], ["F", "4h", 0, 0.2027, 0.5], ["F", "8j", 0.2005, 0.3992, 0.5067]], "relaxed_in": "r²SCAN+U (U = 1.4 eV on Ti)", "starting_structure": "a calculated one from the Alexandria database"}, "ground_state": {"method": "r²SCAN+U", "program": "dft", "energy_above_hull_meV_per_atom": 4}, "notes_on_the_results": {"notes": ["By their coarse meshes of k-points, the list's energies can be several meV off.", "The crystal's relaxation began in space group P6/mmm with 13 atoms in the primitive cell, and didn't keep that symmetry.", "The magnetic order is undecided, since the lowest states are too close to rank with confidence. One of them has opposed spins and no net moment, and the values are for another. The pairs that F bridges at over 140° are Ti–F–Ti at 3.85 Å (142 to 144°) and 3.96 Å (180°).", "This is the lowest state found from 12 collinear starts. The list's distances and energies, per Ti, are from rougher runs with fewer k-points, on the structure relaxed from parallel spins. With the two compared states relaxed and with the full k-points, the best other state lies 3.8 meV per Ti higher. The list leaves out further states, from +11.0 up.", "The electrons with a U may settle in several states, and this is the lowest that a search found in this cell. The orbitals with a U have less symmetry than the starting structure, and the atoms were free to follow. A run that starts from free atoms' orbitals, with high parallel spins, ends instead in another metallic state. That lies 3 meV per atom above the lowest state that a search of the orbitals finds, with both on a starting guess that a learned potential had relaxed and DFT hadn't.", "The ground state's Fermi level lies about 0.6 eV above a gap of about 0.3 eV, with 1 electron between them for every 13 atoms. It is a half-metal, with its gap in the minority spin.", "The crystal comes out as a metal with its U, which suits insulators: a U favours moments, and an order of charges or orbitals that would open a gap can be missed."]}}